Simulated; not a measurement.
{"formula": "AlV4S8", "space_group": "F-43m", "property": "magnetic order and moments", "units": {"net spin moment": "μB per formula unit", "spin moment of V": "μB"}, "notes": ["An atom's calculated moment is the spin within a sphere whose radius is about 0.4 of its shortest bond. That isn't what is measured: in an ionic crystal it leaves out part of the ion's spin, a tenth in one test. So no difference from a measured moment is worked out.", "A ground state's magnetic order is among collinear orders.", "A ground state's net spin moment is of the spins alone.", "A ground state's spin moment of V is of the spin within an atomic sphere.", "A hybrid's magnetic order is among a few collinear orders from r²SCAN's search.", "The starting structure is a calculated one from the Materials Project, with 13 atoms in the primitive cell.", "The ground states with a U are in PBE+U (U = 2.4 eV on V).", "Each ground state has the lowest of a few collinear magnetic orders, which needn't be the real crystal's.", "A method without structure_from relaxed the crystal itself. Its time sums all of its runs on this crystal, with any search of magnetic orders. A method with structure_from starts from that ground state, whose runs its time leaves out, and so does one with relaxed_again_from, which then relaxes the crystal by its own method. Runs on elements and free atoms, which many crystals share, are mostly left out too. Machines differ, so like runs' times can differ severalfold. K-points are counted before symmetry."], "notes_on_several_methods": [{"methods": ["AM05", "BLYP", "PBE", "PBEsol in VASP 6.6.1", "revPBE", "RPBE", "BEEF-vdW", "optB86b-vdW", "optB88-vdW", "PBE+D3", "rev-vdW-DF2", "revPBE+D3", "rVV10, among collinear orders", "vdW-DF-cx", "vdW-DF2", "vdW-DF3-opt2", "OFR2, among collinear orders", "r²SCAN", "r²SCAN+D3", "r²SCAN+D4", "r²SCAN+rVV10", "SCAN", "PBEsol with its own U and V"], "note": "The ground state's runs didn't search the filling of the open d or f shell, so a state of lower energy, perhaps with a gap, may have been missed."}], "calculated": {"the local density approximation": [{"method": "LDA", "program": "our DFT code", "values": {"magnetic order": "none", "net spin moment": 0.0, "spin moment of V": 0.0}, "vCPU_hours": 0.3, "longest_run": "Our DFT code, LDA single point (26 atoms, 108 k-points, spin-polarised, light settings): 65 s on 4 vCPUs (Intel Xeon)"}], "GGAs": [{"method": "AM05", "program": "VASP 6.6.1", "qualified_as": {"magnetic order": "undecided"}, "values": {"magnetic order": "ferromagnetic", "net spin moment": 0.42, "spin moment of V": 0.09}}, {"method": "BLYP", "program": "our DFT code", "values": {"magnetic order": "ferromagnetic", "net spin moment": 5.0, "spin moment of V": 1.09}, "vCPU_hours": 0.95, "longest_run": "Our DFT code, BLYP single point (13 atoms, 5×5×5 k-mesh, spin-polarised, light settings): 55 s on 4 vCPUs (Intel Xeon)"}, {"method": "PBE", "program": "our DFT code", "qualified_as": {"magnetic order": "undecided"}, "values": {"magnetic order": "ferromagnetic", "net spin moment": 5.0, "spin moment of V": 1.06}, "vCPU_hours": 1.5, "longest_run": "Our DFT code, PBE single point (26 atoms, 108 k-points, spin-polarised, light settings): 60 s on 16 vCPUs (Intel Xeon)"}, {"method": "PBEsol", "program": "our DFT code", "values": {"magnetic order": "none", "net spin moment": 0.0, "spin moment of V": 0.0}, "vCPU_hours": 0.62, "longest_run": "Our DFT code, PBEsol relaxation (13 atoms, 6×6×6 k-mesh, spin-polarised, 6 steps): 54 s on 16 vCPUs (Intel Xeon)"}, {"method": "PBEsol", "program": "VASP 6.6.1", "qualified_as": {"magnetic order": "undecided"}, "values": {"magnetic order": "ferromagnetic", "net spin moment": 0.53, "spin moment of V": 0.12}}, {"method": "revPBE", "program": "our DFT code", "values": {"magnetic order": "ferromagnetic", "net spin moment": 5.0, "spin moment of V": 1.08}, "vCPU_hours": 1.3, "longest_run": "Our DFT code, revPBE relaxation (13 atoms, 6×6×6 k-mesh, spin-polarised, 6 steps): 74 s on 16 vCPUs (Intel Xeon)"}, {"method": "RPBE", "program": "our DFT code", "values": {"magnetic order": "ferromagnetic", "net spin moment": 5.0, "spin moment of V": 1.09}, "vCPU_hours": 0.84, "longest_run": "Our DFT code, RPBE single point (13 atoms, 5×5×5 k-mesh, spin-polarised, light settings): 48 s on 4 vCPUs (Intel Xeon)"}], "GGAs with dispersion forces": [{"method": "BEEF-vdW", "program": "VASP 6.6.1", "values": {"magnetic order": "ferromagnetic", "net spin moment": 5.0, "spin moment of V": 1.11}}, {"method": "optB86b-vdW", "program": "VASP 6.6.1", "qualified_as": {"magnetic order": "undecided"}, "values": {"magnetic order": "ferrimagnetic", "net spin moment": 0.99, "spin moment of V": 0.44}, "notes_on_the_results": {"notes": ["Its ground state is ferrimagnetic by opposed spins, unequal in size or number, on sites that are all alike in the starting structure."]}}, {"method": "optB88-vdW", "program": "VASP 6.6.1", "values": {"magnetic order": "ferromagnetic", "net spin moment": 5.0, "spin moment of V": 1.08}}, {"method": "PBE+D3", "program": "our DFT code", "values": {"magnetic order": "ferromagnetic", "net spin moment": 0.99, "spin moment of V": 0.58}, "vCPU_hours": 2.1, "longest_run": "Our DFT code, PBE+D3 single point with band energies (13 atoms, 432 k-points, bands at 542 k-points, spin-polarised): 72 s on 16 vCPUs (AMD EPYC)"}, {"method": "rev-vdW-DF2", "program": "VASP 6.6.1", "qualified_as": {"magnetic order": "undecided"}, "values": {"magnetic order": "ferrimagnetic", "net spin moment": 0.99, "spin moment of V": 0.42}, "notes_on_the_results": {"notes": ["Its ground state is ferrimagnetic by opposed spins, unequal in size or number, on sites that are all alike in the starting structure."]}}, {"method": "revPBE+D3", "program": "our DFT code", "values": {"magnetic order": "ferromagnetic", "net spin moment": 0.99, "spin moment of V": 0.58}, "vCPU_hours": 1.8, "longest_run": "Our DFT code, revPBE+D3 single point (13 atoms, 6×6×6 k-mesh, spin-polarised, light settings): 1.7 min on 4 vCPUs (Intel Xeon)"}, {"method": "rVV10, among collinear orders", "program": "VASP 6.6.1", "qualified_as": {"magnetic order": "undecided"}, "values": {"magnetic order": "ferromagnetic"}}, {"method": "vdW-DF-cx", "program": "VASP 6.6.1", "qualified_as": {"magnetic order": "undecided"}, "values": {"magnetic order": "ferromagnetic", "net spin moment": 0.67, "spin moment of V": 0.15}}, {"method": "vdW-DF2", "program": "VASP 6.6.1", "values": {"magnetic order": "ferromagnetic", "net spin moment": 5.0, "spin moment of V": 1.11}}, {"method": "vdW-DF3-opt2", "program": "VASP 6.6.1", "qualified_as": {"magnetic order": "undecided"}, "values": {"magnetic order": "ferromagnetic", "net spin moment": 0.76, "spin moment of V": 0.17}}], "meta-GGAs": [{"method": "LAK", "program": "VASP 6.6.1", "qualified_as": {"magnetic order": "its energy against the other sort of order wasn't established"}, "caution": "Some of these results are doubtful; see the notes after them.", "values": {"magnetic order": "ferromagnetic", "net spin moment": 7.0, "spin moment of V": 1.6}, "notes_on_the_results": {"notes": ["Another order, which lay 8.3 meV per V above parallel spins in the rougher runs, has no final run on this state's structure. So their lead may be smaller, and none is counted."]}}, {"method": "MS2", "program": "VASP 6.6.1", "qualified_as": {"magnetic order": "its energy against the other sort of order wasn't established"}, "caution": "Some of these results are doubtful; see the notes after them.", "values": {"magnetic order": "ferromagnetic", "net spin moment": 7.0, "spin moment of V": 1.52}, "notes_on_the_results": {"notes": ["Another order, which lay 9.9 meV per V above parallel spins in the rougher runs, has no final run on this state's structure. So their lead may be smaller, and none is counted."]}}, {"method": "OFR2, among collinear orders", "program": "VASP 6.6.1", "qualified_as": {"magnetic order": "undecided"}, "values": {"magnetic order": "ferromagnetic"}}, {"method": "r²SCAN", "program": "our DFT code", "values": {"magnetic order": "ferromagnetic", "net spin moment": 5.0, "spin moment of V": 1.15}, "vCPU_hours": 0.93, "longest_run": "Our DFT code, r²SCAN relaxation (26 atoms, 96 k-points, spin-polarised, 10 steps): 71 s on 16 vCPUs (AMD EPYC)"}, {"method": "r²SCAN", "program": "VASP 6.6.1", "values": {"magnetic order": "ferromagnetic", "net spin moment": 5.0, "spin moment of V": 1.15}}, {"method": "r²SCAN+D3", "program": "our DFT code", "values": {"magnetic order": "ferromagnetic", "net spin moment": 5.0, "spin moment of V": 1.15}, "vCPU_hours": 0.7, "longest_run": "Our DFT code, r²SCAN+D3 single point (13 atoms, 5×5×5 k-mesh, spin-polarised, light settings): 34 s on 4 vCPUs (AMD EPYC)"}, {"method": "r²SCAN+D4", "program": "our DFT code", "values": {"magnetic order": "ferromagnetic", "net spin moment": 5.0, "spin moment of V": 1.15}, "vCPU_hours": 1.2, "longest_run": "Our DFT code, r²SCAN+D4 relaxation (26 atoms, 96 k-points, spin-polarised, 12 steps): 69 s on 16 vCPUs (AMD EPYC)"}, {"method": "r²SCAN+rVV10", "program": "our DFT code", "values": {"magnetic order": "ferromagnetic", "net spin moment": 5.0, "spin moment of V": 1.15}, "vCPU_hours": 0.76, "longest_run": "Our DFT code, r²SCAN+rVV10 single point (26 atoms, 216 k-points, spin-polarised): 26 s on 16 vCPUs (AMD EPYC)"}, {"method": "SCAN", "program": "VASP 6.6.1", "values": {"magnetic order": "ferromagnetic", "net spin moment": 5.0, "spin moment of V": 1.14}}], "functionals with a Hubbard U": [{"method": "PBE+U", "program": "our DFT code", "values": {"magnetic order": "ferromagnetic", "net spin moment": 7.0, "spin moment of V": 1.69}, "vCPU_hours": 4.5, "longest_run": "Our DFT code, PBE+U search for the lowest filling of the orbitals (13 atoms, 16 k-points, spin-polarised, light settings): 5.2 min on 4 vCPUs (Intel Xeon)"}, {"method": "PBEsol with its own U and V", "program": "our DFT code", "structure_from": "r²SCAN", "calculation": "linear response for U and V", "magnetic_order_of_its_ground_state": "ferromagnetic", "values": {"spin moment of V": 1.78}, "vCPU_hours": 3.2, "longest_run": "Our DFT code, PBEsol+U+V self-consistent Hubbard parameters by DFPT with ground states and bands (13 atoms, 2×2×2 k-mesh, 4-point q-mesh, spin-polarised): 12 min on 16 vCPUs (Intel Xeon)"}], "hybrid functionals": [{"method": "B3LYP", "program": "our DFT code", "values": {"magnetic order": "ferromagnetic", "net spin moment": 7.0, "spin moment of V": 1.68}, "vCPU_hours": 117, "longest_run": "Our DFT code, B3LYP relaxation (26 atoms, 32 k-points, spin-polarised, 19 steps): 2.4 h on 32 vCPUs (AMD EPYC)"}, {"method": "HSE06", "program": "our DFT code", "values": {"magnetic order": "ferromagnetic", "net spin moment": 7.0, "spin moment of V": 1.67}, "vCPU_hours": 99, "longest_run": "Our DFT code, HSE06 relaxation (26 atoms, 32 k-points, spin-polarised, 18 steps): 2.3 h on 32 vCPUs (AMD EPYC)"}, {"method": "HSE06+D3", "program": "our DFT code", "values": {"magnetic order": "ferromagnetic", "net spin moment": 7.0, "spin moment of V": 1.61}, "vCPU_hours": 128, "longest_run": "Our DFT code, HSE06+D3 relaxation (26 atoms, 32 k-points, spin-polarised, 10 steps): 3.0 h on 32 vCPUs (Intel Xeon)"}, {"method": "HSEsol", "program": "our DFT code", "values": {"magnetic order": "ferromagnetic", "net spin moment": 7.0, "spin moment of V": 1.6}, "vCPU_hours": 117, "longest_run": "Our DFT code, HSEsol relaxation (26 atoms, 32 k-points, spin-polarised, 9 steps): 89 min on 32 vCPUs (Intel Xeon)"}, {"method": "PBE0", "program": "our DFT code", "values": {"magnetic order": "ferromagnetic", "net spin moment": 7.0, "spin moment of V": 1.67}, "vCPU_hours": 140, "longest_run": "Our DFT code, PBE0 relaxation (26 atoms, 32 k-points, spin-polarised, 18 steps): 3.1 h on 32 vCPUs (Intel Xeon)"}, {"method": "r²SCAN0", "program": "our DFT code", "qualified_as": {"magnetic order": "undecided", "net spin moment": "in its own antiferromagnetic order"}, "values": {"magnetic order": "antiferromagnetic", "net spin moment": 0.0, "spin moment of V": 1.73}, "vCPU_hours": 162, "longest_run": "Our DFT code, r²SCAN0 relaxation (26 atoms, 32 k-points, spin-polarised, 19 steps): 3.1 h on 32 vCPUs (AMD EPYC)", "notes_on_the_results": {"notes": ["Its relaxed structure has space group Pmn2_1."]}}, {"method": "r²SCANh", "program": "our DFT code", "values": {"magnetic order": "ferromagnetic", "net spin moment": 7.0, "spin moment of V": 1.63}, "vCPU_hours": 75, "longest_run": "Our DFT code, r²SCANh relaxation (26 atoms, 32 k-points, spin-polarised, 12 steps): 90 min on 32 vCPUs (AMD EPYC)"}]}, "without_a_value": [{"methods": ["r²SCAN in ABINIT"], "why": "It gave no result. It was stopped before it finished."}, {"methods": ["revTPSS in VASP", "r²SCAN-L in VASP"], "why": "It gave no result. The electrons settled in another state when the bands were calculated."}, {"methods": ["linear response for U and V in r²SCAN"], "why": "It ran, and gave no value of this that we count."}]}